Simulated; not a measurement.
{"formula": "SnSeS", "space_group": "P3m1", "property": "spin–orbit splittings at the band edges", "method": {"name": "r²SCAN with spin–orbit coupling", "program": "dft", "known_error": "In our tests on 11 semiconductors with no atom heavier than tellurium, r²SCAN's split-off energies were typically 5% under the measured ones (in Carrier and Wei, arXiv:cond-mat/0403409), while its gaps are usually too narrow, and its spin splittings have had only one test against measurement (Sakano et al., arXiv:1205.3005)."}, "notes": ["The bands, and so the gap, were made self-consistent with spin–orbit coupling, with no atom moved.", "Coordinates of k are in the reciprocal axes of the conventional cell.", "The remaining notes are on the crystal's structure and ground state.", "The gap in r²SCAN+rVV10 is typically 20 to 30% too narrow, by our tests.", "With spin–orbit coupling a gap in r²SCAN+rVV10 is usually too narrow, so it needn't be nearer the real one than the gap without."], "structure": {"cell": {"a": 3.744, "c": 6.097}, "sites": [["Sn", "1a", 0, 0, 0], ["Se", "1b", "1/3", "2/3", 0.2611], ["S", "1c", "2/3", "1/3", 0.7624]], "relaxed_in": "r²SCAN+rVV10", "starting_structure": "a calculated one from the Materials Project"}, "values": {"r²SCAN_gap_without_the_coupling_eV": 1.22, "r²SCAN_gap_with_the_coupling_eV": 1.1, "valence_top_at": "A", "conduction_bottom_at": "near k = (0, 0.46, 0.33)", "valence_spin_splitting_meV": 0, "valence_spin_splitting_coefficient_α_eV_Å": "under 0.05", "conduction_spin_splitting_meV": 5}, "measured": ["Measured on SnSSe (alloy, P-3m1): band gap 1.59 eV (nanostructure, diffuse reflectance)."], "ground_state": {"method": "r²SCAN+rVV10", "program": "dft", "energy_above_hull_meV_per_atom": 14, "magnetic_order": "none"}, "notes_on_the_results": {"notes": ["Without the coupling, neither edge is a threefold level that lies clear of the other bands, so no split-off energy is given.", "Spins at the valence edge: the band's two branches lie within 1 meV of each other. Near A they have no splitting that is linear in k, or one with a coefficient under 0.05 eV Å.", "Spins at the conduction edge: the band's two branches lie 4.9 meV apart. The edge lies 0.190 Å⁻¹ from L, where time reversal makes them meet, and 84 meV lower than the band there. That is more than the splitting, so the edge has been moved by something else, and no linear coefficient describes it. Close to L the band's branches part by 2αk, with α of 0.19 eV Å along [0 1 0], 0.08 roughly along [2 1 0], and next to nothing at right angles to both, which doesn't count as the edge's.", "The remaining notes are on the crystal's structure and ground state.", "Another structure of this formula, one from OQMD in space group Pmn2_1, lies 9 meV per atom below the crystal."]}, "run_times": {"this_property": ["r²SCAN single point, 2 runs (3 atoms): 6 s (144 k-points) and 11 s (600 k-points) on 4 vCPUs (AMD EPYC).", "r²SCAN single point with band energies, 3 runs (3 atoms, 144 k-points): from 6 s (bands at 35 k-points) to 8 s (bands at 127 k-points) on 4 vCPUs (AMD EPYC), summing to 20 s.", "r²SCAN+SOC single point with band energies (3 atoms, 144 k-points, with a search for the band edges over many further k-points): 15 s on 4 vCPUs (AMD EPYC).", "Together these used 3.5 vCPU-minutes."]}}